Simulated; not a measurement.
{"formula": "CrPt3", "space_group": "Pm-3m", "property": "relaxed structure and ground state", "method": {"name": "MS2", "program": "VASP 6.6.1", "in_general": "The crystal is relaxed with density functional theory in VASP, a plane-wave PAW code, using MS2, a meta-GGA functional, with spin. DFT starts from a learned potential's guess (PET-MAD or PET-OMat) where that lies near the starting structure, and from the starting structure too where the guess goes far. A few collinear magnetic orders are tried wherever a moment survives, and the relaxation keeps the starting symmetry unless such an order lowers it. All this is at 0 K, for perfectly ordered crystals, without zero-point energy, spin–orbit coupling, a Hubbard U or long-range dispersion forces. VASP gives the energies, forces and stresses, and our own optimiser moves the atoms and the cell, with the stress corrected for the finite cutoff. In our tests, runs on one structure settled in states up to 0.17 eV per atom apart, and volumes were up to 8% too small.", "caveats": ["In our tests on magnetic metals, MS2's runs in VASP on one structure settled in states up to 0.17 eV per atom apart."]}, "values": {"volume_Å3_per_atom": 14.4, "density_g_per_cm3": 18.38, "formation_energy_eV_per_atom": -0.303, "band_gap_eV": 0.0, "magnetic_order": "ferromagnetic", "net_spin_moment_μB_per_formula_unit": 2.75, "largest_atomic_spin_moment_μB": 2.71}, "structure": {"cell": {"a": 3.862}, "sites": [["Cr", "1a", 0, 0, 0], ["Pt", "3c", 0, 0.5, 0.5]], "relaxed_in": "MS2", "starting_structure": "a measured one from the Crystallography Open Database", "before_relaxation": {"space_group": "Pm-3m", "cell": {"a": 3.873}, "sites": [["Cr", "1a", 0, 0, 0], ["Pt", "3c", 0, 0.5, 0.5]]}}, "measured": ["Measured at an unlisted temperature: a = 3.873 Å (Bronger and Klemm, Zeitschrift für anorganische und allgemeine Chemie 319, 58, 1962; COD 1524103). The relaxed volume is 0.8% smaller."], "notes_on_the_results": {"notes": ["Relaxed CrPt₃: space group Pm-3m, 4 atoms in the primitive cell, 14.40 Å³ per atom, 18.38 g/cm³", "Neighbours: Cr has 12 Pt at 2.73 Å [cuboctahedron]. Pt has 4 Cr at 2.73 Å and 8 Pt at 2.73 Å [cuboctahedron]. The shortest Cr–Cr distance is 3.86 Å.", "Formation energy: −0.303 eV per atom, from antiferromagnetic bcc Cr (space group Im-3m) and fcc Pt (space group Fm-3m).", "Magnetism: ferromagnetic, with a net moment of 2.75 μB per formula unit (μ₀M = 0.556 T). The moments within atomic spheres, whose radii are about 0.4 of each atom's shortest bond and so grow with it, are Cr 2.71 μB.", "This is the lowest state found from six collinear starts. On the structure relaxed from parallel spins, rougher runs with fewer k-points give the states these energies in meV per Cr, by the share of Cr–Cr pairs that are opposed: parallel, 0; 1/6 at 3.86 Å, +52; all at 3.86 Å, +72; 2/3 at 3.86 Å, +128. With each relaxed and with the full k-points, the best other state of short period lies 74 meV per Cr higher. An order that turns over less often, as with two layers up and two down, or unevenly, as with one spin in four, lies closer to parallel spins, at +40 meV per Cr with the full k-points, but isn't counted as the best other state. The list leaves out further states, from +163 up.", "Band gap (MS2): none, so it is a metal. The density of states at the Fermi level, averaged over about 0.1 eV, is 0.99 per eV per atom. Its spin polarisation is 44%, in favour of the majority spin."]}, "run_times": {"this_calculation": ["VASP, MS2 single point, 8 runs (light settings): from 50 s (4 atoms, 5×5×5 k-mesh, spin-polarised) to 11 min (8 atoms, 216 k-points, spin-polarised) on 4 vCPUs (AMD EPYC), summing to 36 min.", "VASP, MS2 single point, 3 runs (spin-polarised): from 6.1 min (8 atoms, 432 k-points) to 19 min (16 atoms, 200 k-points) on 16 vCPUs, summing to 38 min.", "The learned potential PET-OMat, finite-difference Hessian to precondition DFT's relaxation, 4 runs: from 7 s (4 atoms) to 14 s (8 atoms) on 4 vCPUs, summing to 39 s.", "VASP, MS2 relaxation, 4 runs (spin-polarised): from 3.4 min (4 atoms, 500 k-points, 3 steps) to 44 min (16 atoms, 98 k-points, 4 steps) on 16 vCPUs, summing to 71 min.", "VASP, MS2 single point with band energies (4 atoms, 2,048 k-points, bands at 85 k-points, spin-polarised): 6.3 min on 16 vCPUs (AMD EPYC).", "Together these used 33 vCPU-hours."]}}